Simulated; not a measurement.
{"material": "amorphous Zr₇₂Ta₂₈ oxide", "family": "optical oxide films and glasses", "design": {"base": "Zr", "second": "Ta", "second_percent": 28, "third": null, "third_percent": 0, "fourth": null, "fourth_percent": 0}, "nominal_atomic_percent": {"O": 68.15, "Ta": 8.92, "Zr": 22.93}, "method": "One cell of this glass, which learned potentials quenched from the melt and DFT then relaxed. One cell's values scatter about the glass's. Springs kept the hot anions from pairing. So fast a quench leaves more disorder than a real glass has, and the composition may really crystallise or unmix. VASP then calculated the cells in r²SCAN+rVV10 at one k-point, without spin. A cell counts as relaxed if no force is over 0.15 eV/Å. A learned potential proposes how the ions follow a strain or a field, and directions in which it slides are pinned. That can leave one cell's modulus a fifth too high. The moduli are Voigt's averages, an upper bound. Neighbours are counted within 1.32 times the cation's usual distance to its three nearest anions, and their means are over the cations. The mean bond length averages each kind of bond's median. The formation energy is from the elements' crystals and molecules, whose runs had their own cutoff and k-meshes, with no correction. The electrons' responses are plain r²SCAN's. The spectrum is of independent electrons on a finer mesh, with the empty bands raised by HSE06's shift. Tauc's line is fitted where α is 30,000 to 200,000 per cm, and no gap is given where it ends well below the cells' lowest transitions. The index is at 633 nm, from ε∞ in a finite field, with that spectrum's dispersion.", "check_against_measurements": {"summary": "Against measurements on dense films and bulk glasses of oxides and oxynitrides, this method's mean error, and its root-mean-square error in a change, were: density 1% low and 5% (45 cases); Young's modulus 18% low and 21% (29 cases); index 1% high and 3% (34 cases); dielectric constant κ 3% low and 37% (76 cases); Tauc gap 13% low and 23% (31 cases, and 1 with no value). Over amorphous materials of all sorts, they were 1% high and 2% for 50 bond lengths, and 1% high and 13% for 53 coordination numbers. No formation energy or thermal conductivity was compared.", "properties": {"density": {"bar": "met", "least_change_taken_as_resolved": "12%"}, "Young's modulus": {"bar": "missed, with an error in a change of 21% (23% among films), against a bar of 11% and 64% for predicting no change", "least_change_taken_as_resolved": "26%"}, "refractive index": {"bar": "missed, with an error in a change of 4.1% among films, against a bar of 3.5% and 19% for predicting no change", "least_change_taken_as_resolved": "7%"}, "dielectric constant κ": {"bar": "missed, with an error in a change of 37% (45% among films), against a bar of 15% and 90% for predicting no change", "least_change_taken_as_resolved": "57%"}, "Tauc gap": {"bar": "missed, with an error in a change of 23%, against a bar of 9% and 39% for predicting no change", "least_change_taken_as_resolved": "26%"}, "mean bond length": {"bar": "missed, with an error in a change of 2.7% among films, against a bar of 2% and 22% for predicting no change", "least_change_taken_as_resolved": "4%"}, "mean coordination number": {"bar": "missed, with an error in a change of 13% (15% among films), against a bar of 10% and 69% for predicting no change", "least_change_taken_as_resolved": "17%"}}}, "known_limit": "In the comparison with measurements, five of nine films with much La or Zr had a calculated κ of 1.6 to 1.8 times the measured one, though two of LaLuO₃ had a third too little. So a rise in κ that comes from adding either may not be real.", "atoms_in_the_cell": {"O": 66, "Ta": 8, "Zr": 23}, "density_g_per_cm3": 6.412, "youngs_modulus_gpa": 143.513, "mean_coordination": 6.548, "mean_bond_length_angstrom": 2.115, "formation_energy_ev_per_atom": -3.49, "bulk_modulus_gpa": 142.615, "shear_modulus_gpa": 53.86, "failures": [], "structure_from_the_learned_potential": {"cubic_cell_side_angstrom": 10.663, "positions_angstrom": {"O": [[5.998, 7.75, 8.609], [0.226, 7.448, 10.183], [4.336, 1.909, 9.596], [6.954, 3.021, 4.679], [1.606, 8.748, 1.183], [9.578, 2.372, 4.321], [9.244, 8.462, 1.524], [4.893, 1.55, 4.014], [9.14, 9.357, 4.36], [5.548, 10.553, 8.608], [10.261, 0.589, 2.567], [2.908, 0.408, 2.382], [10.151, 0.515, 6.413], [8.731, 7.194, 8.76], [0.067, 7.214, 3.605], [9.751, 5.63, 1.095], [1.616, 0.107, 8.606], [1.697, 5.579, 1.199], [0.076, 8.886, 8.336], [3.482, 7.118, 2.81], [6.883, 0.276, 6.062], [4.751, 5.061, 3.994], [4.55, 5.773, 8.998], [2.595, 2.826, 2.783], [9.095, 5.765, 6.634], [5.61, 6.223, 6.264], [1.454, 2.512, 5.177], [3.277, 10.539, 0.006], [4.589, 3.786, 6.815], [1.955, 4.26, 9.226], [7.287, 7.065, 0.478], [2.661, 2.41, 7.711], [1.211, 5.212, 6.637], [7.28, 1.993, 9.164], [1.932, 5.0, 3.762], [5.086, 5.704, 1.043], [1.302, 10.473, 4.509], [7.033, 3.875, 2.029], [7.655, 5.466, 4.647], [7.259, 4.135, 6.912], [3.617, 3.636, 0.562], [0.02, 7.564, 6.081], [5.446, 8.598, 1.298], [7.756, 7.934, 6.434], [3.622, 7.889, 10.499], [0.008, 3.237, 1.981], [5.219, 1.517, 1.313], [7.865, 1.329, 1.239], [8.51, 10.088, 8.418], [7.363, 4.916, 9.396], [3.866, 0.494, 6.002], [9.166, 3.366, 0.02], [5.312, 8.844, 5.987], [6.8, 10.601, 3.332], [1.372, 2.119, 0.298], [10.328, 2.013, 8.813], [2.054, 7.091, 8.34], [10.303, 4.76, 8.873], [10.183, 10.465, 10.351], [3.208, 7.184, 5.644], [4.398, 9.327, 3.706], [3.425, 9.141, 8.134], [10.198, 4.837, 4.463], [6.878, 7.698, 3.632], [9.629, 3.19, 6.811], [7.343, 9.732, 0.102]], "Ta": [[0.701, 3.496, 3.687], [3.136, 1.687, 0.877], [5.493, 10.537, 4.883], [10.366, 0.144, 8.22], [8.675, 3.921, 5.319], [5.718, 4.388, 5.517], [5.365, 7.106, 10.544], [10.16, 0.23, 4.445]], "Zr": [[8.886, 7.24, 4.95], [3.583, 0.54, 8.115], [0.321, 7.24, 1.626], [4.904, 7.361, 4.336], [9.035, 8.691, 10.089], [7.884, 5.044, 0.718], [2.803, 1.22, 4.3], [8.569, 3.351, 8.639], [0.95, 3.436, 7.528], [3.434, 4.984, 2.172], [0.512, 4.279, 0.117], [6.844, 9.485, 7.451], [3.495, 9.118, 1.769], [6.299, 0.802, 10.316], [10.658, 6.701, 7.978], [7.32, 6.204, 7.654], [3.959, 7.325, 7.585], [7.351, 8.967, 2.142], [3.84, 3.799, 8.952], [1.862, 8.816, 9.626], [1.396, 6.508, 5.052], [9.89, 1.45, 0.85], [6.615, 2.054, 2.7]]}}, "structure_relaxed_by_dft": {"cubic_cell_side_angstrom": 10.602, "positions_angstrom": {"O": [[5.981, 7.711, 8.566], [0.224, 7.341, 10.107], [4.371, 1.944, 9.558], [6.896, 2.969, 4.691], [1.612, 8.718, 1.13], [9.494, 2.327, 4.27], [9.244, 8.433, 1.529], [4.836, 1.587, 4.03], [9.027, 9.296, 4.216], [5.517, 10.484, 8.583], [10.278, 0.595, 2.524], [2.883, 0.408, 2.359], [10.055, 0.463, 6.353], [8.677, 7.115, 8.672], [0.063, 7.179, 3.582], [9.689, 5.606, 1.116], [1.594, 0.084, 8.572], [1.705, 5.565, 1.178], [0.077, 8.799, 8.272], [3.459, 7.104, 2.77], [6.841, 0.316, 6.075], [4.703, 5.041, 3.947], [4.553, 5.754, 8.953], [2.554, 2.801, 2.759], [9.022, 5.681, 6.561], [5.546, 6.198, 6.228], [1.41, 2.473, 5.144], [3.332, 10.527, 10.58], [4.522, 3.804, 6.796], [1.934, 4.267, 9.154], [7.333, 7.076, 0.419], [2.643, 2.38, 7.689], [1.18, 5.164, 6.561], [7.289, 1.909, 9.132], [1.905, 4.987, 3.732], [5.169, 5.68, 1.046], [1.281, 10.354, 4.494], [7.034, 3.855, 2.075], [7.496, 5.409, 4.667], [7.183, 4.081, 6.895], [3.607, 3.662, 0.559], [10.589, 7.525, 6.036], [5.463, 8.553, 1.337], [7.712, 7.883, 6.37], [3.636, 7.862, 10.45], [0.009, 3.222, 1.942], [5.188, 1.548, 1.341], [7.837, 1.27, 1.288], [8.459, 9.987, 8.39], [7.292, 4.879, 9.34], [3.823, 0.487, 6.001], [9.084, 3.359, 0.024], [5.285, 8.799, 5.968], [6.754, 10.58, 3.382], [1.379, 2.127, 0.26], [10.265, 1.985, 8.772], [2.05, 7.015, 8.28], [10.215, 4.706, 8.801], [10.121, 10.371, 10.287], [3.2, 7.165, 5.593], [4.372, 9.303, 3.699], [3.41, 9.085, 8.09], [10.066, 4.814, 4.371], [6.867, 7.654, 3.599], [9.556, 3.126, 6.756], [7.308, 9.667, 0.125]], "Ta": [[0.694, 3.483, 3.642], [3.129, 1.722, 0.887], [5.441, 10.507, 4.906], [10.288, 0.117, 8.176], [8.605, 3.872, 5.288], [5.661, 4.361, 5.47], [5.392, 7.115, 10.494], [10.085, 0.218, 4.387]], "Zr": [[8.802, 7.163, 4.879], [3.559, 0.543, 8.136], [0.346, 7.209, 1.614], [4.891, 7.34, 4.302], [8.96, 8.578, 10.039], [7.819, 5.029, 0.728], [2.765, 1.178, 4.291], [8.49, 3.321, 8.575], [0.936, 3.397, 7.475], [3.441, 5.005, 2.149], [0.506, 4.283, 0.1], [6.808, 9.419, 7.416], [3.502, 9.091, 1.734], [6.242, 0.78, 10.292], [10.593, 6.638, 7.919], [7.26, 6.145, 7.594], [3.942, 7.282, 7.535], [7.4, 9.003, 2.183], [3.832, 3.81, 8.9], [1.842, 8.743, 9.55], [1.391, 6.502, 5.021], [9.834, 1.444, 0.803], [6.585, 2.047, 2.729]]}}, "run_times": ["melt and quench on the learned potential PET-MAD-S 1.6 (with VASP's single points, to correct its pressure), 6 runs (97 to 104 atoms): 5,310 to 10,799 s each on 4 vCPUs (AMD EPYC).", "r²SCAN+rVV10 relaxation in VASP, 6 runs (97 to 104 atoms): 208 to 1,345 s each on 16 vCPUs (AMD EPYC, Intel Xeon).", "r²SCAN response to a field in VASP, 4 runs (97 to 104 atoms): 1,460 to 1,926 s each on 16 vCPUs (AMD EPYC).", "r²SCAN+rVV10 force constants in VASP, 4 runs (97 to 104 atoms): 426 to 750 s each on 16 vCPUs (AMD EPYC, Intel Xeon).", "r²SCAN+rVV10 elastic constants in VASP, 6 runs (97 to 104 atoms): 705 to 1,353 s each on 16 vCPUs (AMD EPYC).", "HSE06 levels in VASP, 4 runs (97 to 104 atoms): 166 to 321 s each on 16 vCPUs (AMD EPYC, Intel Xeon).", "r²SCAN optical spectrum in VASP, 4 runs (97 to 104 atoms): 562 to 1,155 s each on 16 vCPUs (AMD EPYC, Intel Xeon)."]}